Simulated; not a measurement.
{"formula": "Sr5Pt2Zn5", "space_group": "C2/m", "property": "Bader charges", "method": {"name": "r²SCAN, with Bader's analysis of the density", "program": "our DFT code", "known_error": "In our tests on over 100 crystals, our DFT code's and VASP's mean charges of an element differed by 0.01 e in the median, and by about 0.3 e at most, in perchlorates, where our DFT code's match a calculation with all the electrons."}, "notes": ["Sites are numbered by element in the order of the structure's list, and are given only where an element's atoms differ by 0.05 e or more.", "A Bader charge is not an oxidation state: in a salt it's usually smaller, and in an alloy it also counts how the atoms share the space.", "Our own script averages the atoms' charges, and gives any maximum of the density on a bond between two like atoms of a non-metal or metalloid to those atoms.", "Electrons between the atoms, as in an electride, count as an atom's unless the density has a maximum there.", "The values leave out spin–orbit coupling."], "values": {"mean_charges_e": {"Sr": 1.31, "Pt": -1.59, "Zn": -0.68}, "charges_of_unlike_sites_e": {"Sr1": 1.37, "Sr2": 1.32, "Sr3": 1.28, "Zn1": -0.91, "Zn2": -0.32, "Zn3": -0.92}, "mean_basin_volumes_Å3": {"Sr": 21.5, "Pt": 32.5, "Zn": 31.0}}, "structure": {"cell": {"a": 16.338, "b": 4.315, "c": 11.958, "beta": 129.03}, "sites": [["Sr", "2a", 0, 0, 0], ["Sr", "4i", 0.3002, 0, 0.4143], ["Sr", "4i", 0.381, 0, 0.1812], ["Pt", "4i", 0.3896, 0, 0.7379], ["Zn", "2c", 0, 0, 0.5], ["Zn", "4i", 0.0662, 0, 0.3287], ["Zn", "4i", 0.294, 0, 0.8426]], "relaxed_in": "r²SCAN", "starting_structure": "a calculated one from the Alexandria database"}, "ground_state": {"method": "r²SCAN", "program": "our DFT code", "energy_above_hull_meV_per_atom": 42, "magnetic_order": "none"}, "run_times": {"this_property": ["Our DFT code, r²SCAN single point with Bader charges (12 atoms, 288 k-points): 21 s on 16 vCPUs (AMD EPYC)."]}}